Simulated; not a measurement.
{"formula": "CaRhZn11", "space_group": "C2/m", "property": "electric field gradients and quadrupole couplings", "method": {"name": "r²SCAN", "program": "dft", "known_error": "In our tests on 74 crystals, 83 quadrupole couplings of various elements lay typically 10% from the measured ones, and within 25% four times in five, though small ones can be far off."}, "notes": ["The gradients are for atoms at rest. Vzz is the tensor's principal value of largest size. A coupling is the size of eQVzz/h, for the isotope's tabulated quadrupole moment Q (Stone, IAEA, INDC(NDS)-0833, 2021). A site's number counts its element's sites in the structure's order."], "caution": "Some of these results are doubtful; see the notes after them.", "structure": {"cell": {"a": 5.085, "b": 12.65, "c": 6.673, "beta": 111.41}, "sites": [["Ca", "2a", 0, 0, 0], ["Rh", "2c", 0, 0, 0.5], ["Zn", "2d", 0, 0.5, 0.5], ["Zn", "4e", 0.25, 0.25, 0], ["Zn", "8j", 0.113, 0.3886, 0.2209], ["Zn", "8j", 0.1588, 0.1746, 0.3574]], "relaxed_in": "r²SCAN", "starting_structure": "a calculated one from the Alexandria database"}, "values": {"sites": {"Ca": {"Vzz_1e21_V_per_m2": -1.77, "asymmetry": 0.19, "isotope": "43Ca", "quadrupole_coupling_size_MHz": 1.75, "highest_NQR_line_MHz": 0.373}, "Rh": {"Vzz_1e21_V_per_m2": null}, "Zn1": {"Vzz_1e21_V_per_m2": -7.52, "asymmetry": 0.29, "Vzz_axis": "along a (towards a neighbouring Rh)", "isotope": "67Zn", "quadrupole_coupling_size_MHz": 22.2, "highest_NQR_line_MHz": 6.55}, "Zn2": {"Vzz_1e21_V_per_m2": -0.85, "asymmetry": 0.81, "Vzz_axis": "at 27° to its shortest bond (to Zn)", "isotope": "67Zn", "quadrupole_coupling_size_MHz": 2.52, "highest_NQR_line_MHz": 0.688}, "Zn3": {"Vzz_1e21_V_per_m2": -4.69, "asymmetry": 0.48, "Vzz_axis": "towards a neighbouring Rh", "isotope": "67Zn", "quadrupole_coupling_size_MHz": 13.8, "highest_NQR_line_MHz": 3.99}, "Zn4": {"Vzz_1e21_V_per_m2": -3.83, "asymmetry": 0.83, "Vzz_axis": "towards a neighbouring Rh", "isotope": "67Zn", "quadrupole_coupling_size_MHz": 11.3, "highest_NQR_line_MHz": 3.07}}}, "ground_state": {"method": "r²SCAN", "program": "dft", "energy_above_hull_meV_per_atom": 35, "magnetic_order": "none"}, "notes_on_the_results": {"notes": ["In 10²¹ V/m², Vzz comes out as +0.47 (asymmetry 0.45) at Rh. That isn't given as a value, since it changes much with the k-points.", "At Ca, a coarser mesh of k-points may change the gradient by up to a quarter, or by 0.04 × 10²¹ V/m² where it is small.", "Where the asymmetry is near 1, Vzz's sign and axis say little."]}, "run_times": {"this_property": ["r²SCAN single point with electric field gradients, 2 runs (13 atoms): 16 s (450 k-points) and 33 s (1,029 k-points) on 16 vCPUs (AMD EPYC)."]}}